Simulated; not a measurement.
{"material": "In(101) on PtCoO₂(11−20) (delafossite structure)", "family": "metal films on ceramics with which they would react", "design": {"metal": "In(101)", "substrate": "PtCoO2(11-20)"}, "interface": "In(101) on PtCoO₂(11−20) (delafossite structure)", "metal_structure": "body-centred tetragonal", "model": "A clean film on a clean face, at 0 K. It is strained to a common cell with at least six of its atoms to a layer, and never to a smaller one or a multiple of that, even where the two lattices match, so it usually meets the face at many different sites. The work of adhesion is the work to part them, or twice the metal's surface energy if that is less. The contact angle follows from it by the Young–Dupré equation.", "method": "r²SCAN+rVV10 with PAW at 450 eV, in the DFT code. The learned potential PET-MAD searched for the face's reconstruction and the film's placing, and DFT relaxed the lowest that it found, with the ceramic's lower half held and the film's outer layers rigid. There is no dipole correction. Each material's crystal and surface energy, and an insulator's band edges, were calculated once beforehand, and aren't among this design's timed runs.", "check_against_measurements": {"summary": "This method failed its check. On 45 pairs that would react, changes in the work of adhesion were 1.3 J/m² from those of liquid drops, mostly read at second hand, where 0.45 was allowed and predicting none gives 0.94. Under half of the large changes had the right sign. The drops' works were divided by 0.78, for temperature. A real drop lies on the products of its reaction, while this film lies on the unreacted crystal. The angle was not scored, and the height and any barrier are unchecked.", "properties": {}}, "caution": "Some of these results are doubtful; see the notes after them.", "work_of_adhesion_J_per_m2": 1.03, "work_to_part_J_per_m2": 2.07, "work_to_part_before_sides_relax_J_per_m2": 2.64, "work_to_part_by_PET_MAD_J_per_m2": 1.68, "given_back_as_sides_relax_J_per_m2": {"film": 0.34, "ceramic": 0.24}, "contact_angle_degrees": 0, "metal_surface_energy_J_per_m2": 0.52, "ceramic_surface_energy_mean_of_both_faces_J_per_m2": 2.42, "first_layer_above_highest_ceramic_atom_angstrom": 1.89, "first_layer_to_nearest_ceramic_atom": {"In–Co": {"least_angstrom": 2.59, "mean_angstrom": 3.04, "film_atoms": 6, "film_atoms_near_the_least": 4, "near_means_within_angstrom": 0.35}, "In–Pt": {"least_angstrom": 2.7, "mean_angstrom": 3.27, "film_atoms": 6, "film_atoms_near_the_least": 3, "near_means_within_angstrom": 0.35}, "In–O": {"least_angstrom": 2.16, "mean_angstrom": 2.86, "film_atoms": 6, "film_atoms_near_the_least": 2, "near_means_within_angstrom": 0.35}}, "in_the_top_angstrom_of_a_cell_of_the_bare_face": "2 O, 1 Co and 1 Pt", "area_angstrom2": 57.7, "film_principal_strains": [0.0062, 0.0056], "angle_as_laid_between_film_shortest_in_plane_bond_and_face_shortest_repeat_degrees": 0.0, "k_mesh": [4, 3, 1], "crystals": ["PtCoO₂ is indexed in R-3m, with a = 2.811 Å, c = 17.763 Å, as DFT relaxed it. It started from the Materials Project's entry mp-19210, which PET-MAD relaxed first."], "structure_relaxed_by_PET_MAD": {"cell_angstrom": [[3.246, 5.921, 0.0], [-6.493, 5.921, 0.0], [0.0, 0.0, 28.401]], "elements": ["Co", "Co", "Pt", "Pt", "O", "O", "O", "O", "Co", "Co", "Pt", "Pt", "O", "O", "O", "O", "Co", "Co", "Pt", "Pt", "O", "O", "O", "O", "Co", "Co", "Pt", "Pt", "O", "O", "O", "O", "Co", "Co", "Pt", "Pt", "O", "O", "O", "O", "Co", "Co", "Pt", "Pt", "O", "O", "O", "O", "In", "In", "In", "In", "In", "In", "In", "In", "In", "In", "In", "In", "In", "In", "In", "In", "In", "In", "In", "In", "In", "In", "In", "In"], "positions_angstrom": [[-0.81, 2.964, 5.564], [-2.433, 8.886, 5.564], [-4.056, 5.925, 5.669], [0.814, 5.925, 5.669], [0.752, 3.955, 5.501], [-4.117, 3.955, 5.501], [-3.996, 7.896, 5.5], [0.874, 7.896, 5.5], [1.624, 2.963, 6.836], [-3.245, 2.963, 6.836], [-6.491, 5.923, 6.892], [-1.622, 5.923, 6.892], [-3.26, 9.856, 6.9], [-1.637, 3.935, 6.9], [0.016, 1.99, 6.898], [-1.607, 7.911, 6.898], [-0.812, 2.96, 8.314], [-2.435, 8.882, 8.314], [-4.058, 5.921, 8.314], [0.812, 5.921, 8.314], [0.812, 3.927, 8.314], [-4.058, 3.927, 8.314], [-4.058, 7.915, 8.314], [0.812, 7.915, 8.314], [1.622, 2.961, 9.735], [0.001, 8.882, 9.721], [-0.003, 0.003, 9.74], [-1.624, 5.921, 9.703], [-3.247, 9.843, 9.731], [-1.612, 3.915, 9.726], [-0.003, 2.004, 9.736], [-1.632, 7.927, 9.719], [-0.8, 2.959, 11.175], [-2.448, 8.89, 11.156], [-4.077, 5.935, 11.084], [0.831, 5.92, 11.082], [0.82, 3.924, 11.161], [-4.076, 3.935, 11.116], [-4.068, 7.926, 11.17], [0.825, 7.917, 11.139], [1.622, 2.993, 12.634], [-3.267, 2.97, 12.564], [0.021, 0.014, 12.587], [-1.634, 5.918, 12.47], [-3.229, 9.84, 12.591], [-1.642, 3.927, 12.529], [-0.004, 2.021, 12.617], [-1.607, 7.906, 12.5], [-8.731, 14.668, 14.398], [-3.183, 12.001, 15.403], [-4.64, 14.567, 14.419], [-7.131, 17.374, 13.891], [-1.818, 15.026, 15.331], [-5.84, 11.684, 13.856], [-2.873, 10.058, 17.666], [-4.846, 13.427, 17.604], [-6.31, 16.208, 16.819], [-1.299, 13.107, 17.671], [-3.156, 16.419, 17.619], [-7.95, 13.121, 16.848], [-2.989, 8.203, 20.202], [-4.612, 11.164, 20.202], [-6.235, 14.124, 20.202], [-1.366, 11.164, 20.202], [-2.989, 14.124, 20.202], [-4.612, 17.085, 20.202], [-7.858, 15.303, 22.901], [-2.989, 12.342, 22.901], [-4.612, 15.303, 22.901], [-6.235, 18.263, 22.901], [-4.612, 9.382, 22.901], [-6.235, 12.342, 22.901]]}, "structure_relaxed_by_DFT": {"cell_angstrom": [[3.246, 5.921, 0.0], [-6.493, 5.921, 0.0], [0.0, 0.0, 28.401]], "elements": ["Co", "Co", "Pt", "Pt", "O", "O", "O", "O", "Co", "Co", "Pt", "Pt", "O", "O", "O", "O", "Co", "Co", "Pt", "Pt", "O", "O", "O", "O", "Co", "Co", "Pt", "Pt", "O", "O", "O", "O", "Co", "Co", "Pt", "Pt", "O", "O", "O", "O", "Co", "Co", "Pt", "Pt", "O", "O", "O", "O", "In", "In", "In", "In", "In", "In", "In", "In", "In", "In", "In", "In", "In", "In", "In", "In", "In", "In", "In", "In", "In", "In", "In", "In"], "positions_angstrom": [[-0.81, 2.964, 5.564], [-2.433, 8.886, 5.564], [-4.056, 5.925, 5.669], [0.814, 5.925, 5.669], [0.752, 3.955, 5.501], [-4.117, 3.955, 5.501], [-3.996, 7.896, 5.5], [0.874, 7.896, 5.5], [1.624, 2.963, 6.836], [-3.245, 2.963, 6.836], [-6.491, 5.923, 6.892], [-1.622, 5.923, 6.892], [-3.26, 9.856, 6.9], [-1.637, 3.935, 6.9], [0.016, 1.99, 6.898], [-1.607, 7.911, 6.898], [-0.812, 2.96, 8.314], [-2.435, 8.882, 8.314], [-4.058, 5.921, 8.314], [0.812, 5.921, 8.314], [0.812, 3.927, 8.314], [-4.058, 3.927, 8.314], [-4.058, 7.915, 8.314], [0.812, 7.915, 8.314], [1.622, 2.957, 9.729], [0.001, 8.878, 9.722], [0.003, 0.0, 9.714], [-1.624, 5.917, 9.69], [-3.25, 9.846, 9.72], [-1.619, 3.92, 9.718], [0.002, 1.994, 9.723], [-1.628, 7.915, 9.71], [-0.807, 2.951, 11.163], [-2.445, 8.883, 11.144], [-4.063, 5.928, 11.078], [0.827, 5.914, 11.06], [0.815, 3.92, 11.132], [-4.074, 3.93, 11.103], [-4.064, 7.916, 11.146], [0.82, 7.906, 11.119], [1.62, 3.001, 12.623], [-3.276, 2.97, 12.599], [0.032, 0.012, 12.518], [-1.62, 5.901, 12.435], [-3.229, 9.839, 12.558], [-1.639, 3.918, 12.518], [-0.004, 2.022, 12.589], [-1.617, 7.889, 12.484], [-8.725, 14.637, 14.382], [-3.1, 12.003, 15.305], [-4.686, 14.516, 14.403], [-7.078, 17.224, 13.892], [-1.851, 14.994, 15.283], [-5.808, 11.691, 13.832], [-2.886, 10.066, 17.572], [-4.716, 13.395, 17.557], [-6.166, 16.291, 17.02], [-1.234, 13.063, 17.57], [-3.074, 16.452, 17.548], [-7.8, 13.28, 17.015], [-3.031, 8.234, 20.082], [-4.654, 11.194, 20.082], [-6.277, 14.155, 20.082], [-1.408, 11.194, 20.082], [-3.031, 14.155, 20.082], [-4.654, 17.115, 20.082], [-7.9, 15.334, 22.781], [-3.031, 12.373, 22.781], [-4.654, 15.334, 22.781], [-6.277, 18.294, 22.781], [-4.654, 9.412, 22.781], [-6.277, 12.373, 22.781]]}, "work_of_adhesion_is_capped": "The calculated work to part is larger than the metal's own work of cohesion, so the work of adhesion is the latter. The work to part is the interface's, and a margin of under about 0.1 J/m² doesn't settle which would break first.", "notes_on_the_results": {"known_limit": "There is no Hubbard U, and no spin unless the metal is a magnet, so the oxide's metal ions at the cut face may be poorly described. ", "warnings": ["The first layer's atoms have moved sideways against one another by 0.5 Å in rms, so that layer has turned or rearranged under the rest of the film, and the results are for that structure. In PET-MAD this placing takes 1.68 J/m² to part, against a median of 1.67 for all 16.", "By PET-MAD's energies of known phases, these two would react, by 0.43 eV an atom. This is their contact before any new phase has grown."]}, "run_times": ["search of a film's placings with PET-MAD (72 atoms): 56 s on 16 vCPUs (Intel Xeon).", "r²SCAN+rVV10 relaxation of a slab, 5 runs (24 to 72 atoms): 46 to 379 s each on 16 vCPUs (Intel Xeon)."]}